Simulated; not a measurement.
{"formula": "CrSi2", "space_group": "Fddd", "property": "refractive index and optical absorption", "method": {"name": "r²SCAN by independent particles, moved to HSE06's gap, without excitons, local fields, phonons or spin–orbit coupling", "program": "dft", "known_error": "In our tests on 54 crystals with direct gaps over 1.2 eV, it missed the refractive index measured below the gap by 3% on average, while Abbe numbers were about a quarter too high, and absorption near the edge was often only half the measured."}, "notes": ["The onsets share the error of HSE06's gap. In our tests on eight compounds of Cr, Fe, Co or Ni without moments, HSE06's gap was always wider than the measured one, by 0.5 to 2.3 eV, about as much as it lay above plain r²SCAN's.", "Coordinates of k are in the reciprocal axes of the conventional cell.", "The remaining notes are on the crystal's structure and ground state.", "r²SCAN puts the magnetic metals Cr, Fe and Co too low in energy beside many of their compounds, so one that has been made can seem unstable, most of all where that element is among its competing phases.", "In an intermetallic compound, boride, carbide or silicide of a transition metal, the gap in r²SCAN can be too wide as well as too narrow."], "caution": "The crystal's structure or ground state is in some doubt; see the notes after the results.", "structure": {"origin_choice": 2, "cell": {"a": 4.349, "b": 7.585, "c": 8.412}, "sites": [["Cr", "8a", 0.125, 0.125, 0.125], ["Si", "16f", 0.125, 0.4575, 0.125]], "relaxed_in": "r²SCAN", "starting_structure": "a calculated one from the Alexandria database"}, "values": {"refractive_index_at_long_wavelengths": 4.91, "electronic_permittivity": 24.1, "refractive_index_at_589_nm": 5.12, "refractive_index_at_589_nm_by_polarisation": {"along a": 5.85, "along b": 4.71, "along c": 4.75}, "birefringence_at_long_wavelengths": 0.817, "birefringence_at_589_nm": 1.139, "abbe_number": null, "onset_of_direct_absorption_at_1_per_μm_eV": 1.1, "onset_above_band_gap_eV": 0.39, "onset_of_direct_absorption_at_10_per_μm_eV": 1.41, "direct_absorption_at_589_nm_per_μm": 34, "efficiency_of_an_ideal_solar_cell_0.5_μm_thick_by_direct_absorption_percent": 16.9}, "measured": ["Measured on CrSi2 (P6422): electronic permittivity 30 (optical reflectivity).", "Measured on CrSi2 (P6222): electronic permittivity 28.1.", "Measured on CrSi2 (P6222): electronic permittivity 30.", "Measured on CrSi2 (P6222): refractive index 5.697 (at 13776 nm, polycrystalline film).", "Measured on CrSi2 (P6222): refractive index 5.462 (at 1549.8 nm, polycrystalline film).", "Measured on CrSi2 (P6222): refractive index 2.702 (at 590.4 nm, polycrystalline film).", "Measured on CrSi2 (P6222): refractive index 5.3 (film, optical constants measured by Bost and Mahan).", "Measured on CrSi2 (P6222): refractive index 1.214 (at 193.7 nm, polycrystalline film, synchrotron ellipsometry).", "Measured on CrSi2 (P6222): refractive index 0.314 (at 112.7 nm, polycrystalline film, synchrotron ellipsometry).", "Measured on CrSi2 (P6222): refractive index 2.732 (at 619.9 nm, polycrystalline film)."], "ground_state": {"method": "r²SCAN", "program": "dft", "energy_above_hull_meV_per_atom": 63, "magnetic_order": "none"}, "notes_on_the_results": {"notes": ["Every transition is moved up by 0.49 eV, which makes the least direct gap 1.07 eV, as in HSE06. The band gap in HSE06 is 0.71 eV, and without phonons nothing is absorbed between the two.", "The transition across r²SCAN's least direct gap, at a point near k = (0.54, 0.39, 0), is weak: its Kane energy 2|p|²/m is 0.09 eV, as a mean over polarisations (0.00 along a, 0.00 along b and 0.26 along c). The first transition at that point whose mean Kane energy is 1 eV or more lies 1.21 eV higher.", "Some polarisation reaches 1 per μm at 1.07 eV, and at 1.35 eV all of them do, a spread of 0.28 eV. By axis, it is first reached at 1.35 eV along a, 1.24 eV along b and 1.07 eV along c.", "Up to 8 eV, the mean ε₂, smoothed by 0.1 eV, has peaks of 25 at 1.8 eV, 25 at 2.4 eV and 30 at 5.7 eV.", "Light of 589 nm lies above the direct gap, so the index there is the real part of a complex one, which we haven't tested and which can change fast with the wavelength. The mean index doesn't rise from 656 nm to 486, where it is 4.70 and 4.45, so it has no Abbe number.", "Sunlight (AM1.5G) offers 60.2 mA/cm² above the band gap of 0.71 eV, of which a film 500 nm thick on a mirror, with no reflection at its front, absorbs 43.5 by direct transitions. With only the radiative loss of a perfect absorber with that gap, a film's efficiency would be 16.9%. With so indirect a gap a real film also absorbs with a phonon's help, as silicon does, and could be far more efficient.", "The remaining notes are on the crystal's structure and ground state.", "The crystal lies 63 meV per atom above another structure of this formula, one from the Materials Project in space group I4/mmm.", "Another structure of this formula, a measured one (COD 1532201) in space group P6_422, lies 42 meV per atom below the crystal."]}, "run_times": {"this_property": ["HSE06 single point with band energies (6 atoms, 6×6×6 k-mesh, bands at 4 k-points): 14 s on 16 vCPUs (AMD EPYC).", "r²SCAN single point with independent-particle optics, 2 runs (6 atoms, 8×8×8 k-mesh): 9 s (1 k-point for the optics, 19 empty bands) and 1.9 min (27 empty bands, k·p interpolation between the k-points) on 4 vCPUs (AMD EPYC).", "Together these used 12 vCPU-minutes."]}}